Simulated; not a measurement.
{"formula": "LiTlThSe3", "space_group": "Cmcm", "property": "band gap", "method": {"name": "HSE06, without phonons or spin–orbit coupling, but for the values that name the coupling", "program": "dft", "known_error": "In our tests on 150 semiconductors to which it gave 1 to 4 eV, HSE06 missed the measured gap by 0.3 eV on average, and was up to about 1 eV too narrow in ionic ones."}, "notes": ["HSE06's band edges were sought on its k-mesh, at points where the ground state's bands lie at or near their edges, and where its own levels pointed to a narrower gap. So a place that symmetry doesn't fix is usually taken from those bands, and is only rough.", "The change that spin–orbit coupling makes to the gap is from HSE06 made self-consistent with it.", "In our tests on 16 gaps under 4 eV, HSE06 with the coupling was 0.2 eV narrower than measured on average, and it can be 1 eV narrower in an ionic crystal.", "Coordinates of k are in the reciprocal axes of the conventional cell."], "values": {"band_gap_eV": 2.61, "gap_type": "indirect", "valence_top_at": "Γ", "conduction_bottom_at": "zone-boundary point k = (0, 1, 0)", "least_direct_gap_eV": 2.8, "least_direct_gap_at": "near k = (0, 0.72, 0)", "band_gap_with_spin_orbit_eV": 2.54, "least_direct_gap_with_spin_orbit_eV": 2.74}, "structure": {"cell": {"a": 4.308, "b": 13.811, "c": 11.199}, "sites": [["Li", "4c", 0, 0.4577, 0.25], ["Tl", "4c", 0, 0.7406, 0.25], ["Th", "4a", 0, 0, 0], ["Se", "4c", 0, 0.0604, 0.25], ["Se", "8f", 0, 0.3661, 0.0555]], "relaxed_in": "r²SCAN+rVV10", "starting_structure": "a calculated one from the Open Quantum Materials Database"}, "ground_state": {"method": "r²SCAN+rVV10", "program": "dft", "energy_above_hull_meV_per_atom": 21, "band_gap_eV": 2.36, "band_gap_with_spin_orbit_eV": 2.29, "magnetic_order": "none"}, "run_times": {"this_property": ["HSE06 single point with band energies, 2 runs (12 atoms): 13 s (12 k-points, bands at 1 k-point) and 40 s (48 k-points, bands at 5 k-points) on 16 vCPUs (Intel Xeon).", "HSE06+SOC single point with band energies (12 atoms, 12 k-points, bands at 1 k-point): 2.2 min on 16 vCPUs (Intel Xeon).", "Together these used 49 vCPU-minutes."]}}